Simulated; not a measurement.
{"material": "In(101) on Si-ended CoSi(111) (FeSi structure)", "family": "metal films on silicides and a germanide", "design": {"metal": "In(101)", "substrate": "CoSi(111):Si"}, "interface": "In(101) on Si-ended CoSi(111) (FeSi structure)", "metal_structure": "body-centred tetragonal", "model": "A clean film on a clean face, at 0 K. It is strained to a common cell with at least six of its atoms to a layer, and never to a smaller one or a multiple of that, even where the two lattices match, so it usually meets the face at many different sites. The work of adhesion is the work to part them, or twice the metal's surface energy if that is less. The contact angle follows from it by the Young–Dupré equation.", "method": "r²SCAN+rVV10 with PAW at 450 eV, in the DFT code. The learned potential PET-MAD searched for the face's reconstruction and the film's placing, and DFT relaxed the lowest that it found, with the ceramic's lower half held and the film's outer layers rigid. There is no dipole correction. Each material's crystal and surface energy, and an insulator's band edges, were calculated once beforehand, and aren't among this design's timed runs.", "check_against_measurements": {"summary": "No measurement of wetting was found for these crystals, so the values are unchecked. On insulating oxides and halides, the same method's changes were 0.73 J/m² off, against 0.84 for predicting none.", "properties": {}}, "known_limit": "The work to part is the strained film's, while the metal's surface energy is the unstrained one. The contact angle, the cap on the work of adhesion and any interface energy therefore mix the two, and may be biased where the strain changes the film's area by over 5%, as it does in this cell. The size of that bias wasn't calculated.", "warnings": ["This face's ending names its highest atoms, or an ionic crystal's highest cation, which needn't make up its whole outer plane."], "caution": "Some of these results are doubtful; see the notes after them.", "work_of_adhesion_J_per_m2": 1.03, "work_to_part_J_per_m2": 2.21, "work_to_part_before_sides_relax_J_per_m2": 2.62, "work_to_part_by_PET_MAD_J_per_m2": 1.76, "given_back_as_sides_relax_J_per_m2": {"film": 0.24, "ceramic": 0.17}, "contact_angle_degrees": 0, "metal_surface_energy_J_per_m2": 0.52, "ceramic_surface_energy_mean_of_both_faces_J_per_m2": 2.83, "first_layer_above_highest_ceramic_atom_angstrom": 1.5, "first_layer_to_nearest_ceramic_atom": {"In–Co": {"least_angstrom": 2.47, "mean_angstrom": 2.71, "film_atoms": 13, "film_atoms_near_the_least": 10, "near_means_within_angstrom": 0.35}, "In–Si": {"least_angstrom": 2.66, "mean_angstrom": 2.95, "film_atoms": 13, "film_atoms_near_the_least": 9, "near_means_within_angstrom": 0.35}}, "in_the_top_angstrom_of_a_cell_of_the_bare_face": "1 Si and 3 Co", "area_angstrom2": 132.7, "film_principal_strains": [0.0633, 0.0103], "angle_as_laid_between_film_shortest_in_plane_bond_and_face_shortest_repeat_degrees": 13.9, "k_mesh": [3, 3, 1], "crystals": ["CoSi is indexed in P213, with a = 4.376 Å, as DFT relaxed it. It started from the Crystallography Open Database's entry 1010036, which PET-MAD relaxed first."], "structure_relaxed_by_PET_MAD": {"cell_angstrom": [[12.376, 0.0, 0.0], [6.188, 10.718, 0.0], [0.0, 0.0, 30.198]], "elements": ["Co", "Co", "Co", "Co", "Si", "Si", "Si", "Si", "Si", "Si", "Si", "Si", "Si", "Si", "Si", "Si", "Co", "Co", "Co", "Co", "Co", "Co", "Co", "Co", "Co", "Co", "Co", "Co", "Si", "Si", "Si", "Si", "Co", "Co", "Co", "Co", "Si", "Si", "Si", "Si", "Si", "Si", "Si", "Si", "Si", "Si", "Si", "Si", "Co", "Co", "Co", "Co", "Co", "Co", "Co", "Co", "Co", "Co", "Co", "Co", "Si", "Si", "Si", "Si", "Co", "Co", "Co", "Co", "Si", "Si", "Si", "Si", "Si", "Si", "Si", "Si", "Si", "Si", "Si", "Si", "Co", "Co", "Co", "Co", "Co", "Co", "Co", "Co", "Co", "Co", "Co", "Co", "Si", "Si", "Si", "Si", "Co", "Co", "Co", "Co", "Si", "Si", "Si", "Si", "Si", "Si", "Si", "Si", "Si", "Si", "Si", "Si", "Co", "Co", "Co", "Co", "Co", "Co", "Co", "Co", "Co", "Co", "Co", "Co", "Si", "Si", "Si", "Si", "In", "In", "In", "In", "In", "In", "In", "In", "In", "In", "In", "In", "In", "In", "In", "In", "In", "In", "In", "In", "In", "In", "In", "In", "In", "In", "In", "In", "In", "In", "In", "In", "In", "In", "In", "In", "In", "In", "In", "In", "In", "In", "In", "In", "In", "In", "In", "In", "In", "In", "In", "In"], "positions_angstrom": [[6.187, 3.572, 5.5], [9.281, 8.931, 5.5], [12.375, 3.572, 5.5], [15.469, 8.931, 5.5], [3.705, 0.265, 5.999], [6.799, 5.624, 5.999], [9.893, 0.265, 5.999], [12.987, 5.624, 5.999], [4.104, 3.075, 5.998], [7.198, 8.434, 5.998], [10.292, 3.075, 5.998], [13.386, 8.434, 5.998], [1.471, 2.016, 5.998], [4.565, 7.375, 5.998], [7.659, 2.016, 5.998], [10.753, 7.375, 5.998], [5.493, 1.392, 6.777], [8.587, 6.751, 6.777], [11.681, 1.392, 6.777], [14.775, 6.751, 6.777], [8.422, 4.06, 6.777], [11.516, 9.419, 6.777], [14.61, 4.06, 6.777], [17.704, 9.419, 6.777], [4.648, 5.263, 6.778], [7.742, 10.622, 6.778], [10.836, 5.263, 6.778], [13.93, 10.622, 6.778], [6.188, 3.572, 7.635], [9.282, 8.931, 7.635], [12.376, 3.572, 7.635], [15.47, 8.931, 7.635], [3.094, 1.786, 7.872], [6.188, 7.145, 7.872], [9.282, 1.786, 7.872], [12.376, 7.145, 7.872], [3.674, 3.917, 8.521], [6.769, 9.276, 8.521], [9.863, 3.917, 8.521], [12.957, 9.276, 8.521], [0.957, 1.223, 8.521], [4.052, 6.582, 8.521], [7.146, 1.223, 8.521], [10.24, 6.582, 8.521], [4.649, 0.217, 8.521], [7.743, 5.576, 8.521], [10.837, 0.217, 8.521], [13.931, 5.576, 8.521], [5.541, 4.988, 9.318], [8.635, 10.347, 9.318], [11.729, 4.988, 9.318], [14.823, 10.347, 9.318], [5.286, 2.304, 9.318], [8.38, 7.663, 9.318], [11.474, 2.304, 9.318], [14.568, 7.663, 9.318], [7.737, 3.426, 9.318], [10.831, 8.785, 9.318], [13.925, 3.426, 9.318], [17.019, 8.785, 9.318], [3.094, 1.786, 10.128], [6.188, 7.146, 10.128], [9.282, 1.786, 10.128], [12.376, 7.146, 10.128], [0.0, 0.0, 10.363], [3.094, 5.359, 10.363], [6.188, 0.0, 10.363], [9.282, 5.359, 10.363], [6.767, 2.11, 11.074], [9.86, 7.466, 11.081], [12.955, 2.116, 11.085], [16.047, 7.474, 11.071], [7.162, 4.801, 11.075], [10.26, 10.165, 11.072], [13.345, 4.802, 11.084], [16.448, 10.167, 11.08], [4.628, 3.804, 11.082], [7.729, 9.16, 11.075], [10.822, 3.798, 11.084], [13.911, 9.162, 11.073], [2.435, 3.197, 11.852], [5.531, 8.546, 11.844], [8.624, 3.181, 11.808], [11.707, 8.541, 11.84], [2.21, 0.522, 11.8], [5.304, 5.881, 11.838], [8.403, 0.513, 11.844], [11.479, 5.871, 11.852], [4.636, 1.668, 11.841], [7.725, 7.013, 11.851], [10.829, 1.647, 11.852], [13.91, 7.012, 11.802], [-0.026, -0.014, 12.672], [3.109, 5.345, 12.665], [6.187, 0.006, 12.655], [9.282, 5.386, 12.676], [6.178, 3.56, 12.841], [9.293, 8.931, 12.835], [12.375, 3.572, 12.878], [15.459, 8.945, 12.836], [3.695, 0.362, 13.578], [6.789, 5.643, 13.611], [9.859, 0.294, 13.711], [12.944, 5.682, 13.655], [4.088, 3.044, 13.728], [7.182, 8.409, 13.637], [10.256, 3.014, 13.654], [13.307, 8.378, 13.593], [1.544, 2.025, 13.659], [4.588, 7.383, 13.611], [7.738, 1.984, 13.61], [10.789, 7.381, 13.721], [5.561, 1.451, 14.328], [8.582, 6.794, 14.418], [11.714, 1.425, 14.366], [14.789, 6.818, 14.219], [8.347, 4.049, 14.23], [11.432, 9.462, 14.317], [14.564, 4.087, 14.371], [17.667, 9.398, 14.412], [4.682, 5.255, 14.382], [7.794, 10.573, 14.218], [10.845, 5.211, 14.367], [13.927, 10.535, 14.337], [6.234, 3.592, 15.169], [9.272, 8.997, 15.14], [12.368, 3.564, 15.188], [15.402, 8.873, 15.149], [2.396, 2.823, 16.673], [5.45, 4.439, 17.626], [9.145, 4.618, 16.511], [6.121, 7.017, 15.984], [11.907, 6.104, 16.605], [8.748, 7.47, 17.262], [6.845, 10.824, 16.481], [15.277, 5.879, 16.471], [12.865, 8.925, 16.438], [10.504, 11.194, 16.394], [16.888, 9.181, 17.305], [13.558, 12.032, 16.478], [10.346, 1.696, 16.57], [12.822, 4.879, 19.184], [2.8, 6.703, 19.342], [7.911, 5.12, 19.393], [5.724, 7.362, 19.422], [10.774, 7.352, 19.409], [7.795, 9.578, 19.131], [19.272, 12.48, 19.167], [13.279, 9.151, 19.334], [10.54, 10.798, 19.238], [9.734, 13.895, 19.552], [15.871, 10.803, 19.475], [6.951, 1.926, 19.367], [10.26, 3.146, 19.252], [14.355, 1.617, 21.999], [5.31, 2.442, 21.999], [8.642, 3.266, 21.999], [6.262, 5.74, 21.999], [11.974, 4.091, 21.999], [9.594, 6.564, 21.999], [7.214, 9.037, 21.999], [15.307, 4.915, 21.999], [12.926, 7.388, 21.999], [10.546, 9.862, 21.999], [16.259, 8.213, 21.999], [13.879, 10.686, 21.999], [17.211, 11.511, 21.999], [3.36, 3.178, 24.698], [6.692, 4.003, 24.698], [10.024, 4.827, 24.698], [7.644, 7.3, 24.698], [13.356, 5.652, 24.698], [10.976, 8.125, 24.698], [8.596, 10.598, 24.698], [16.688, 6.476, 24.698], [14.308, 8.95, 24.698], [11.928, 11.423, 24.698], [17.64, 9.774, 24.698], [9.072, 1.529, 24.698], [12.404, 2.354, 24.698]]}, "structure_relaxed_by_DFT": {"cell_angstrom": [[12.376, 0.0, 0.0], [6.188, 10.718, 0.0], [0.0, 0.0, 30.198]], "elements": ["Co", "Co", "Co", "Co", "Si", "Si", "Si", "Si", "Si", "Si", "Si", "Si", "Si", "Si", "Si", "Si", "Co", "Co", "Co", "Co", "Co", "Co", "Co", "Co", "Co", "Co", "Co", "Co", "Si", "Si", "Si", "Si", "Co", "Co", "Co", "Co", "Si", "Si", "Si", "Si", "Si", "Si", "Si", "Si", "Si", "Si", "Si", "Si", "Co", "Co", "Co", "Co", "Co", "Co", "Co", "Co", "Co", "Co", "Co", "Co", "Si", "Si", "Si", "Si", "Co", "Co", "Co", "Co", "Si", "Si", "Si", "Si", "Si", "Si", "Si", "Si", "Si", "Si", "Si", "Si", "Co", "Co", "Co", "Co", "Co", "Co", "Co", "Co", "Co", "Co", "Co", "Co", "Si", "Si", "Si", "Si", "Co", "Co", "Co", "Co", "Si", "Si", "Si", "Si", "Si", "Si", "Si", "Si", "Si", "Si", "Si", "Si", "Co", "Co", "Co", "Co", "Co", "Co", "Co", "Co", "Co", "Co", "Co", "Co", "Si", "Si", "Si", "Si", "In", "In", "In", "In", "In", "In", "In", "In", "In", "In", "In", "In", "In", "In", "In", "In", "In", "In", "In", "In", "In", "In", "In", "In", "In", "In", "In", "In", "In", "In", "In", "In", "In", "In", "In", "In", "In", "In", "In", "In", "In", "In", "In", "In", "In", "In", "In", "In", "In", "In", "In", "In"], "positions_angstrom": [[6.187, 3.572, 5.5], [9.281, 8.931, 5.5], [12.375, 3.572, 5.5], [15.469, 8.931, 5.5], [3.705, 0.265, 5.999], [6.799, 5.624, 5.999], [9.893, 0.265, 5.999], [12.987, 5.624, 5.999], [4.104, 3.075, 5.998], [7.198, 8.434, 5.998], [10.292, 3.075, 5.998], [13.386, 8.434, 5.998], [1.471, 2.016, 5.998], [4.565, 7.375, 5.998], [7.659, 2.016, 5.998], [10.753, 7.375, 5.998], [5.493, 1.392, 6.777], [8.587, 6.751, 6.777], [11.681, 1.392, 6.777], [14.775, 6.751, 6.777], [8.422, 4.06, 6.777], [11.516, 9.419, 6.777], [14.61, 4.06, 6.777], [17.704, 9.419, 6.777], [4.648, 5.263, 6.778], [7.742, 10.622, 6.778], [10.836, 5.263, 6.778], [13.93, 10.622, 6.778], [6.188, 3.572, 7.635], [9.282, 8.931, 7.635], [12.376, 3.572, 7.635], [15.47, 8.931, 7.635], [3.094, 1.786, 7.872], [6.188, 7.145, 7.872], [9.282, 1.786, 7.872], [12.376, 7.145, 7.872], [3.674, 3.917, 8.521], [6.769, 9.276, 8.521], [9.863, 3.917, 8.521], [12.957, 9.276, 8.521], [0.957, 1.223, 8.521], [4.052, 6.582, 8.521], [7.146, 1.223, 8.521], [10.24, 6.582, 8.521], [4.649, 0.217, 8.521], [7.743, 5.576, 8.521], [10.837, 0.217, 8.521], [13.931, 5.576, 8.521], [5.541, 4.988, 9.318], [8.635, 10.347, 9.318], [11.729, 4.988, 9.318], [14.823, 10.347, 9.318], [5.286, 2.304, 9.318], [8.38, 7.663, 9.318], [11.474, 2.304, 9.318], [14.568, 7.663, 9.318], [7.737, 3.426, 9.318], [10.831, 8.785, 9.318], [13.925, 3.426, 9.318], [17.019, 8.785, 9.318], [3.094, 1.786, 10.128], [6.188, 7.146, 10.128], [9.282, 1.786, 10.128], [12.376, 7.146, 10.128], [0.0, 0.0, 10.363], [3.094, 5.359, 10.363], [6.188, 0.0, 10.363], [9.282, 5.359, 10.363], [6.771, 2.107, 11.072], [9.864, 7.463, 11.077], [12.96, 2.114, 11.08], [16.052, 7.474, 11.072], [7.162, 4.808, 11.072], [10.261, 10.172, 11.065], [13.346, 4.81, 11.078], [16.449, 10.172, 11.078], [4.624, 3.806, 11.078], [7.723, 9.158, 11.073], [10.818, 3.796, 11.079], [13.908, 9.162, 11.07], [2.445, 3.205, 11.856], [5.543, 8.557, 11.855], [8.637, 3.191, 11.807], [11.716, 8.545, 11.844], [2.196, 0.529, 11.802], [5.295, 5.889, 11.846], [8.4, 0.519, 11.856], [11.469, 5.878, 11.859], [4.634, 1.664, 11.842], [7.727, 7.004, 11.862], [10.831, 1.637, 11.859], [13.913, 7.003, 11.802], [-0.017, -0.01, 12.673], [3.108, 5.349, 12.66], [6.192, 0.008, 12.655], [9.28, 5.387, 12.674], [6.177, 3.559, 12.831], [9.299, 8.935, 12.822], [12.374, 3.574, 12.855], [15.454, 8.948, 12.835], [3.703, 0.35, 13.553], [6.794, 5.633, 13.605], [9.869, 0.284, 13.713], [12.942, 5.675, 13.652], [4.09, 3.058, 13.721], [7.197, 8.424, 13.627], [10.26, 3.02, 13.642], [13.318, 8.392, 13.583], [1.54, 2.035, 13.655], [4.575, 7.394, 13.606], [7.726, 1.992, 13.599], [10.782, 7.383, 13.712], [5.553, 1.454, 14.331], [8.57, 6.781, 14.446], [11.713, 1.426, 14.373], [14.772, 6.822, 14.224], [8.349, 4.038, 14.235], [11.441, 9.46, 14.322], [14.567, 4.095, 14.377], [17.695, 9.401, 14.436], [4.672, 5.276, 14.392], [7.813, 10.588, 14.235], [10.838, 5.215, 14.376], [13.929, 10.551, 14.36], [6.218, 3.596, 15.156], [9.285, 8.984, 15.123], [12.356, 3.563, 15.161], [15.411, 8.88, 15.15], [2.315, 2.823, 16.683], [5.464, 4.479, 17.617], [9.16, 4.624, 16.493], [6.131, 7.056, 15.954], [11.952, 6.126, 16.588], [8.778, 7.443, 17.253], [6.796, 10.833, 16.469], [15.311, 5.845, 16.438], [12.859, 8.93, 16.42], [10.408, 11.227, 16.345], [16.881, 9.168, 17.349], [13.504, 12.048, 16.463], [10.283, 1.688, 16.539], [12.852, 4.884, 19.193], [2.863, 6.711, 19.286], [7.982, 5.145, 19.355], [5.807, 7.349, 19.368], [10.799, 7.379, 19.403], [7.893, 9.569, 19.119], [19.299, 12.462, 19.163], [13.307, 9.128, 19.323], [10.63, 10.887, 19.224], [9.748, 13.94, 19.521], [15.831, 10.87, 19.43], [7.008, 1.996, 19.348], [10.314, 3.142, 19.246], [14.354, 1.583, 21.971], [5.31, 2.408, 21.971], [8.642, 3.232, 21.971], [6.262, 5.706, 21.971], [11.974, 4.057, 21.971], [9.594, 6.53, 21.971], [7.214, 9.004, 21.971], [15.306, 4.881, 21.971], [12.926, 7.355, 21.971], [10.546, 9.828, 21.971], [16.258, 8.179, 21.971], [13.878, 10.653, 21.971], [17.21, 11.477, 21.971], [3.359, 3.144, 24.67], [6.691, 3.969, 24.67], [10.024, 4.793, 24.67], [7.643, 7.267, 24.67], [13.356, 5.618, 24.67], [10.976, 8.091, 24.67], [8.595, 10.565, 24.67], [16.688, 6.442, 24.67], [14.308, 8.916, 24.67], [11.928, 11.389, 24.67], [17.64, 9.74, 24.67], [9.071, 1.495, 24.67], [12.404, 2.32, 24.67]]}, "work_of_adhesion_is_capped": "The calculated work to part is larger than the metal's own work of cohesion, so the work of adhesion is the latter. The work to part is the interface's, and a margin of under about 0.1 J/m² doesn't settle which would break first.", "notes_on_the_results": {"warnings": ["The first layer's atoms have moved sideways against one another by 0.6 Å in rms, so that layer has turned or rearranged under the rest of the film, and the results are for that structure. In PET-MAD this placing takes 1.76 J/m² to part, against a median of 1.72 for all 16."]}, "run_times": ["search of a film's placings with PET-MAD (180 atoms): 181 s on 16 vCPUs (AMD EPYC).", "r²SCAN+rVV10 relaxation of a slab (180 atoms): 760 s on 60 vCPUs (AMD EPYC).", "r²SCAN+rVV10 relaxation of a slab, 5 runs (52 to 128 atoms): 73 to 1,212 s each on 16 vCPUs (AMD EPYC, Intel Xeon)."]}